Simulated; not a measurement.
{"formula": "Pd2Pt5Sb", "space_group": "Pbam", "property": "plasma frequency and Fermi velocity", "method": {"name": "r²SCAN", "program": "The DFT code and BoltzTraP2 26.3.1", "known_error": "In our tests on 28 metals, its plasma frequencies missed the measured ones by 13% in the median and were mostly too high, most of all in the magnets Fe and FeSn, at 1.7 and 2.6 times the measured."}, "notes": ["BoltzTraP2 interpolated the bands from 972 irreducible k-points. The sums over the Fermi surface are at 300 K, without spin–orbit coupling. The plasma frequency is Drude's, unscreened. All electrons are taken to have one mean free path λ, which isn't calculated. Correlations that make electrons heavier are left out."], "structure": {"cell": {"a": 5.617, "b": 11.204, "c": 4.004}, "sites": [["Pd", "4g", 0.2382, 0.3775, 0], ["Pt", "2b", 0, 0, 0.5], ["Pt", "4g", 0.2359, 0.1281, 0], ["Pt", "4h", 0.0127, 0.7481, 0.5], ["Sb", "2d", 0, 0.5, 0.5]], "relaxed_in": "r²SCAN", "starting_structure": "a calculated one from the Alexandria database"}, "values": {"plasma_frequency_eV": 3.54, "rms_fermi_velocity_1e5_m_per_s": 3.12, "resistivity_times_mean_free_path_1e-16_ohm_m2": 13.8, "lowest_plasma_frequency_eV": 3.18, "highest_plasma_frequency_eV": 3.89, "resistivity_times_mean_free_path_along_best_axis_1e-16_ohm_m2": 12.2, "resistivity_times_mean_free_path_along_worst_axis_1e-16_ohm_m2": 14.9}, "ground_state": {"method": "r²SCAN", "program": "dft", "energy_above_hull_meV_per_atom": 39, "magnetic_order": "none"}, "notes_on_the_results": {"notes": ["The plasma frequency is 3.89 eV along a, 3.51 along b and 3.18 along c, with a root mean square of 3.54. On their own k-mesh, these sums have 0.78 states per eV and atom at the Fermi level.", "The resistivity times λ is 12.2 × 10⁻¹⁶ Ω m² along a, 14.7 along b and 14.9 along c, with a harmonic mean of 13.8."]}, "run_times": {"this_property": ["r²SCAN single point with band energies, 8 runs (16 atoms, 180 k-points): from 23 s (bands at 64 k-points) to 91 s (bands at 320 k-points) on 16 vCPUs, summing to 6.2 min.", "BoltzTraP2, band interpolation and Boltzmann transport, 4 runs (16 atoms): from 5 s (14 bands, 64 irreducible k-points) to 10 s (15 bands, 972 irreducible k-points) on 4 vCPUs (AMD EPYC), summing to 27 s.", "Together these used 1.7 vCPU-hours."]}}